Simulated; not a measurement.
{"formula": "TiBe", "space_group": "Pm-3m", "property": "plasma frequency and Fermi velocity", "method": {"name": "r²SCAN", "program": "The DFT code and BoltzTraP2 26.3.1", "known_error": "In our tests on 28 metals, its plasma frequencies missed the measured ones by 13% in the median and were mostly too high, most of all in the magnets Fe and FeSn, at 1.7 and 2.6 times the measured."}, "notes": ["BoltzTraP2 interpolated the bands from 1632 irreducible k-points. The sums over the Fermi surface are at 300 K, without spin–orbit coupling. The plasma frequency is Drude's, unscreened. All electrons are taken to have one mean free path λ, which isn't calculated. Correlations that make electrons heavier are left out."], "values": {"plasma_frequency_eV": 2.47, "rms_fermi_velocity_1e5_m_per_s": 3.52, "resistivity_times_mean_free_path_1e-16_ohm_m2": 29.8}, "structure": {"cell": {"a": 2.928}, "sites": [["Ti", "1a", 0, 0, 0], ["Be", "1b", 0.5, 0.5, 0.5]], "relaxed_in": "r²SCAN", "starting_structure": "a calculated one from the Materials Project"}, "ground_state": {"method": "r²SCAN", "program": "dft", "energy_above_hull_meV_per_atom": 27, "magnetic_order": "none"}, "notes_on_the_results": {"notes": ["On their own k-mesh, these sums have 0.24 states per eV and atom at the Fermi level."]}, "run_times": {"this_property": ["r²SCAN single point with band energies, 7 runs (2 atoms, 13×13×13 k-mesh): from 5 s (bands at 110 k-points) to 9 s (bands at 1,632 k-points) on 4 vCPUs (AMD EPYC), summing to 43 s.", "BoltzTraP2, band interpolation and Boltzmann transport, 4 runs (2 atoms, 2 bands): from 4 s (110 irreducible k-points) to 39 s (1,632 irreducible k-points) on 4 vCPUs (AMD EPYC), summing to 60 s.", "Together these used 6.9 vCPU-minutes."]}}